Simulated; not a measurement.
{"material": "amorphous Si₈₈Ti₁₂ oxide", "nominal_atomic_percent": {"O": 66.67, "Si": 29.33, "Ti": 4.0}, "how_its_cells_were_made": "The learned potential PET-MAD-S 1.6 cooled 6 melts of about 99 atoms (starting temperature 4200 to 4500 K) at 91 to 99 K/ps, with its pressure corrected to DFT's, to 45% of their starting temperature, and then to 300 K in a few ps. VASP, in r²SCAN+rVV10 without spin, then relaxed each glass's atoms and volume at 0 K. Springs kept the hot anions from pairing. So fast a quench leaves more disorder than a real glass has, and the composition may really crystallise or unmix.", "cell": "Number 5 of 6. One cell's values scatter about the glass's.", "atoms_in_the_cell": {"O": 66, "Si": 29, "Ti": 4}, "structure": {"method": "A learned potential's quench, last relaxed in r²SCAN+rVV10 by our DFT code.", "cubic_cell_side_angstrom": 11.219, "positions_angstrom": {"O": [[10.15, 1.96, 9.37], [3.6, 5.53, 3.68], [0.16, 11.01, 0.66], [6.19, 9.24, 9.58], [9.95, 8.83, 0.57], [7.48, 11.08, 4.83], [3.12, 9.23, 3.83], [6.26, 2.89, 10.96], [9.54, 2.07, 6.88], [4.42, 8.07, 7.83], [2.41, 0.9, 1.73], [10.04, 0.23, 5.03], [11.09, 4.22, 10.36], [3.71, 2.49, 10.7], [5.08, 2.69, 2.0], [5.18, 2.62, 8.54], [5.66, 9.4, 3.13], [3.61, 2.96, 4.15], [4.82, 6.94, 10.3], [7.31, 8.65, 1.24], [10.34, 4.51, 5.58], [5.4, 5.22, 5.66], [5.08, 10.06, 5.52], [9.86, 7.15, 5.0], [1.27, 4.23, 7.16], [1.28, 8.7, 0.0], [5.21, 0.89, 3.97], [6.94, 3.5, 6.72], [7.6, 1.74, 8.5], [9.04, 5.14, 0.39], [5.01, 9.84, 0.64], [7.08, 4.47, 1.84], [9.08, 9.74, 3.2], [10.99, 9.92, 9.47], [0.2, 0.2, 7.3], [2.32, 3.86, 2.0], [5.89, 1.08, 6.54], [0.15, 6.4, 0.54], [1.03, 2.15, 11.06], [8.75, 1.21, 2.92], [4.78, 4.9, 0.69], [8.78, 4.09, 8.64], [2.75, 6.56, 0.66], [9.7, 2.34, 0.62], [4.89, 7.56, 4.8], [9.48, 3.83, 2.69], [5.28, 0.48, 10.05], [0.51, 2.21, 5.6], [7.17, 6.35, 8.9], [5.05, 7.36, 1.65], [0.05, 1.67, 2.57], [7.93, 5.18, 4.86], [6.3, 3.23, 4.22], [8.8, 6.56, 2.48], [1.4, 4.36, 4.46], [9.81, 6.36, 9.49], [0.92, 10.41, 3.07], [3.56, 9.6, 9.7], [8.88, 6.17, 7.06], [10.51, 9.01, 7.0], [1.28, 7.83, 2.47], [3.08, 6.21, 6.19], [2.31, 7.07, 8.89], [1.83, 9.38, 7.81], [0.83, 8.61, 4.91], [0.48, 6.77, 6.75]], "Si": [[5.04, 2.44, 3.6], [0.58, 3.82, 5.73], [5.95, 0.17, 5.22], [9.03, 2.51, 8.35], [2.7, 4.17, 3.54], [9.78, 2.28, 2.24], [4.22, 6.13, 5.06], [10.36, 5.58, 10.81], [5.87, 3.76, 1.05], [11.18, 9.63, 11.05], [8.61, 5.02, 1.94], [10.98, 7.93, 5.89], [6.38, 2.22, 7.55], [10.68, 1.14, 6.21], [8.63, 5.71, 8.56], [5.75, 8.82, 1.64], [4.34, 6.43, 0.54], [5.0, 10.13, 10.27], [9.29, 5.72, 5.58], [1.55, 9.01, 3.55], [4.64, 9.06, 4.33], [8.84, 11.17, 3.97], [0.29, 9.93, 7.92], [6.67, 4.3, 5.35], [0.89, 0.38, 2.0], [1.38, 7.36, 0.91], [5.13, 2.09, 10.07], [10.78, 2.66, 10.67], [3.01, 8.54, 8.58]], "Ti": [[5.8, 7.58, 8.97], [8.9, 8.38, 1.98], [1.86, 5.95, 7.46], [2.5, 2.46, 0.81]]}}, "density": {"method": "The volume that VASP's r²SCAN+rVV10 gave after the learned potential's quench.", "known_error": "It was 4% from the measured density (root mean square) in 45 oxide glasses and dense films.", "g_per_cm3": 2.42}, "thermal_conductivity": {"method": "Calculated by the harmonic theory of Allen and Feldman, in r²SCAN+rVV10 without spin, by our plane-wave PAW DFT code. That relaxed the cell's atoms again at its volume, to 0.003 eV/Å, and found its force constants by perturbation theory, at 500 eV and Γ. They were interpolated to 4×4×4 wavevectors, with the long-ranged forces of the Born charges. A mode's diffusivity sums its couplings to the others by the heat flux, and we gave that sum's delta function a Gaussian's standard deviation of 1.5 meV, which is four spacings of the lower half of the modes. The modes have Bose–Einstein statistics, and the structure is frozen at every temperature. Anharmonicity, the long free paths of sound waves, any electrons' heat and a film's interfaces are left out.", "known_error": "It usually reads low, and it failed its check on films. For about 55 bulk oxide glasses at room temperature, it gave a median 0.8 of the measured value, and 0.65 to 1.1 for eight in ten. About a quarter of those were measured as diffusivities, which we multiplied by our own heat capacities. For 19 oxide and nitride films the median was 0.8 too, but that range was 0.5 to 1.6, and it predicted the changes between one laboratory's films no better than assuming none. In–Zn and In–Ga–Zn oxides read 0.45 to 0.75, and no oxide of Hf or Zr could be checked. Other temperatures are nearly unchecked, and the cold values can be much lower still, as Si₃N₄'s was at 100 K.", "at_300_k_w_per_m_k": 0.983, "along_x_y_and_z_at_300_k_w_per_m_k": [1.01, 1.06, 0.88], "by_temperature_w_per_m_k": {"100 K": 0.496, "150 K": 0.686, "200 K": 0.817, "250 K": 0.912, "300 K": 0.983, "400 K": 1.08, "500 K": 1.14, "600 K": 1.18}}, "dielectric_response": {"method": "Perturbation theory in r²SCAN+rVV10 by our DFT code, on a shifted 2×2×2 mesh, with the ions' part from the harmonic modes at Γ. One soft mode can dominate that part in a cell.", "known_error": "These weren't themselves checked against measurements. In 356 oxide cells both constants were a median 2% above those of a method in VASP, whose static constant erred by about 25% against measured oxides. That one was 1.6 to 1.8 times too high for five of nine films with much La or Zr, and only 0.4 to 0.6 of the four highest measured constants, those of Nb₂O₅, SrTa₂O₆, LaLuO₃ and a bismuth borate.", "electronic_dielectric_constant": 2.4, "static_dielectric_constant": 4.55, "mean_born_charges_e": {"O": -1.71, "Si": 3.39, "Ti": 3.66}}, "run_times": ["r²SCAN+rVV10 relaxation, perturbation theory with a field and Allen–Feldman sums in our DFT code (99 atoms): 441 s on 16 vCPUs (AMD EPYC)."]}